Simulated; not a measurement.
{"formula": "BaIrAs", "space_group": "P2_13", "property": "Mössbauer parameters", "of": {"nucleus": "193Ir"}, "method": {"name": "r²SCAN+rVV10", "program": "dft", "known_error": "These runs use's own PAW data, which differ from the ground state's."}, "notes": ["Spin–orbit coupling is left out, which can move the gradients at and beside Ir. In our tests it moved some heavy elements' by next to nothing, and Bi's in Bi₂Se₃ by over half."], "values": {"sites": {"Ir": {"isomer_shift_mm_per_s": 0.6, "quadrupole_splitting_mm_per_s": 4.48, "Vzz_1e21_V_per_m2": 29.1, "asymmetry": 0, "Vzz_axis": "along ⟨111⟩"}}}, "structure": {"cell": {"a": 6.666}, "sites": [["Ba", "4a", 0.1166, 0.1166, 0.1166], ["Ir", "4a", 0.8433, 0.8433, 0.8433], ["As", "4a", 0.4067, 0.4067, 0.4067]], "relaxed_in": "r²SCAN+rVV10", "starting_structure": "a calculated one, made by putting other elements into a structure from the Materials Project or the Crystallography Open Database and relaxing it with the learned potential PET-OMat"}, "ground_state": {"method": "r²SCAN+rVV10", "program": "dft", "energy_above_hull_meV_per_atom": 0, "magnetic_order": "none"}, "notes_on_the_results": {"notes": ["The parameters are for atoms at rest. Velocities are for the γ ray of 73 keV. The splitting has the sign of eQVzz, for the ground level's tabulated quadrupole moment Q of +751 mb (Stone, IAEA, INDC(NDS)-0833, 2021).", "By Löwdin's projections in the DFT code, Ir's d orbitals hold 8.19 electrons, and dxy + dx²−y² − (dxz + dyz)/2 − dz² is −0.41, with z along the axis of Vzz. These counts move charge from anions to cations, so they compare only between sites with like neighbours, and to about 0.03 electron. A positive imbalance makes Vzz more positive, but uneven p orbitals, which aren't counted, often outweigh it.", "The isomer shift is against Ir metal, from the density at the nucleus by a straight line that is fitted to the measured shifts of 7 sites. So few sites make the known error itself unsure, and five of them are complex ions, which we calculated in salts of our own choice."]}, "run_times": {"this_property": ["r²SCAN+rVV10 single point with electric field gradients (12 atoms, 686 k-points): 47 s on 4 vCPUs (Intel Xeon).", "r²SCAN+rVV10 single point with electric field gradients on a coarser k-mesh as a check (12 atoms, 432 k-points): 39 s on 4 vCPUs (Intel Xeon).", "r²SCAN+rVV10 single point (12 atoms, 432 k-points): 23 s on 16 vCPUs (AMD EPYC).", "Together these used 12 vCPU-minutes."]}}